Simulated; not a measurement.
{"material": "Sr₀.₅Pb₀.₅Zr₀.₂₅Ti₀.₇₅O₃/CaZr₀.₂₅Sn₀.₇₅O₃ on Sr₀.₅Pb₀.₅Zr₀.₂₅Ti₀.₇₅O₃(001)", "family": "junctions of perovskite oxides", "design": {"substrate": "Sr0.5Pb0.5Zr0.25Ti0.75O3", "face": "001", "first": "Sr0.5Pb0.5Zr0.25Ti0.75O3", "second": "CaZr0.25Sn0.75O3"}, "junction": "Sr₀.₅Pb₀.₅Zr₀.₂₅Ti₀.₇₅O₃/CaZr₀.₂₅Sn₀.₇₅O₃ on Sr₀.₅Pb₀.₅Zr₀.₂₅Ti₀.₇₅O₃(001)", "structure": "perovskite", "substrate": "Sr₀.₅Pb₀.₅Zr₀.₂₅Ti₀.₇₅O₃", "face": "(001)", "method": {"program": "dft", "version": "0.2.0 for most permittivities and relaxations of superlattices", "settings": "PAW at 520 eV. Each layer is relaxed in r²SCAN as a strained bulk crystal. Its band edges are those of a dielectric-dependent hybrid, which is PBE0 with its share of exact exchange set once to the inverse of the layer's electronic permittivity in r²SCAN. r²SCAN adds the shifts from a finer k-mesh and from spin–orbit coupling. The potentials at the atoms of an r²SCAN superlattice line up the two layers, whose middles are held while the interfaces relax, and the barriers are the mean of its two interfaces'."}, "check_against_measurements": {"summary": "The barrier for holes was compared with five measured junctions (Schafranek et al., 2011; Treske et al., 2015; Baniecki et al., 2017; Kim et al., 2019; Hoffmann et al., 2026), which are too few for a verdict. Two of the five are photoemission values that their authors think 0.3 and 0.4 eV too small, and two more junctions were left out since laboratories disagree. Its mean error was 0.58 eV in a value, more than the measured values' mean size of 0.34 eV, and 0.43 eV in a change between two junctions, which beats predicting no change (0.73 eV) only through one of the five. Two barriers calculated as 1.1 eV were measured as 0.16 and 0.30 eV, and one calculated as −0.54 eV as 0.15 eV. HSE06, which hadn't been chosen beforehand, did better on the same five, with 0.37 eV in a value and 0.16 eV in a change. The barrier for electrons did worse than predicting no change, with a mean error of 1.2 eV on six junctions, whose values were derived from valence offsets and gaps, or from tunnelling fits that their authors call underestimates (Kim et al., 2017 and 2019; Cho et al., 2021). Alloys and the gaps are unchecked.", "properties": {"barrier for holes": {"bar": "missed, with too few cases, an error in a change of 0.43 eV, against a bar of 0.35 and 0.73 for predicting no change, and an error in a value of 0.58 eV, against a bar of 0.17", "least_change_taken_as_resolved": "0.75 eV"}}, "failed": {"barrier for electrons": "an error in a change of 0.83 eV, against a bar of 0.13 and 0.27 for predicting no change"}}, "warnings": "An alloy is one small ordered cell, the interfaces are undoped, and the atoms don't vibrate. Whether a layer could be grown, or would relax its strain, separate or take another structure, is untested. Each bulk layer keeps a centre of inversion, so a ferroelectric is calculated unpolarised. The superlattice's free planes can polarise. In five junctions with a titanate, barring their moves in the plane changed the r²SCAN line-up by up to 0.05 eV. Relaxed in the DFT code's r²SCAN, eleven alloys' lattice constants lay from 0.1% below to 0.8% above the interpolated ones, so an alloy's strains can be out by that much. Two B cations in equal amounts are in rock-salt order, whose gap may be far from a random alloy's. The layers share an AO plane at one interface and a BO₂ plane at the other, and the barriers are the mean of the two. Those planes leave no charge even where the cations' valences differ, so any electron gas is left out.", "definitions": "The barrier for electrons is the second layer's conduction edge less the first's, and that for holes is the first's valence edge less the second's. Of the four methods, the last is the result, and the only one that the check against measurements speaks of. The substrate only sets the lattice in the plane. Strain is positive under tension, against a lattice that in an alloy is interpolated linearly between calculated ones.", "barriers_from_the_first_layer_into_the_second_eV": {"r²SCAN": {"electrons": 1.203, "holes": 1.029}, "HSE06": {"electrons": 0.991, "holes": 1.381}, "dielectric-dependent hybrid": {"electrons": 1.276, "holes": 1.805}, "that hybrid with spin–orbit coupling": {"electrons": 1.295, "holes": 1.813}}, "calculated_alignment": "straddling (type I)", "layers": [{"material": "Sr₀.₅Pb₀.₅Zr₀.₂₅Ti₀.₇₅O₃", "is_an_ordered_model_of_an_alloy": true, "strains_along_the_cell_vectors_in_the_plane_percent": [0.0, 0.0], "principal_strains_in_the_plane_percent": [0.0, 0.0], "strain_along_the_growth_percent": 0.47, "mean_bonds_A": {"Zr–O": 2.078, "Ti–O": 1.976}, "mean_B_O_B_angles_degrees": {"in the plane": 167.0, "across the plane": 170.8}, "electronic_permittivity_r2scan": 6.11, "share_of_exact_exchange": 0.164, "orbitals_of_the_edges_r2scan": {"valence": {"O 2p": 0.755, "Pb 6s": 0.242}, "conduction": {"Ti 3d": 0.997}}, "gap_eV": {"r²SCAN": 1.786, "HSE06": 2.617, "dielectric-dependent hybrid": 2.666, "that hybrid with spin–orbit coupling": 2.643}, "structure_before_relaxing_A": {"symbols": ["O", "O", "O", "O", "O", "O", "O", "O", "O", "O", "O", "O", "Zr", "Ti", "Ti", "Ti", "Sr", "Pb", "Sr", "Pb"], "cell": [[5.615, 0.0, 0.0], [0.0, 5.615, 0.0], [0.0, 0.0, 7.941]], "positions": [[1.263375, 1.544125, -0.19852], [4.070875, 1.263375, 0.19852], [1.544125, 4.351625, -0.19852], [4.351625, 4.070875, 0.19852], [0.280757, 0.0, 1.98525], [2.526743, 2.8075, 1.98525], [1.263375, 1.544125, 4.16902], [4.070875, 1.263375, 3.77198], [1.544125, 4.351625, 4.16902], [4.351625, 4.070875, 3.77198], [-0.280757, 0.0, 5.95575], [3.088257, 2.8075, 5.95575], [0.0, 0.0, 0.0], [2.8075, 2.8075, 0.0], [0.0, 0.0, 3.9705], [2.8075, 2.8075, 3.9705], [2.8075, 0.0, 1.98525], [0.0, 2.8075, 1.98525], [2.8075, 0.0, 5.95575], [0.0, 2.8075, 5.95575]]}, "structure_after_relaxing_A": {"symbols": ["O", "O", "O", "O", "O", "O", "O", "O", "O", "O", "O", "O", "Zr", "Ti", "Ti", "Ti", "Sr", "Pb", "Sr", "Pb"], "cell": [[5.615, 0.0, 0.0], [0.0, 5.615, 0.0], [0.013757, -0.02849, 7.978185]], "positions": [[1.251772, 1.636777, 7.832598], [3.921108, 1.206603, 0.062691], [1.707649, 4.379907, 7.915495], [4.376985, 3.949733, 0.145587], [0.156219, 0.042835, 2.067836], [2.656542, 2.762619, 2.015521], [1.462454, 1.340867, 4.117451], [4.234898, 1.409296, 3.919736], [1.393859, 4.177214, 4.058449], [4.166303, 4.245643, 3.860734], [5.472539, -0.071326, 5.910349], [2.972215, 2.82389, 5.962664], [0.0, 0.0, 0.0], [2.8075, 2.8075, 0.0], [0.006879, -0.014245, 3.989093], [2.814379, 2.793255, 3.989093], [2.809436, -0.024258, 2.061914], [0.032706, 2.788519, 2.064741], [2.819321, -0.004232, 5.916271], [-0.018949, 2.797991, 5.913444]]}}, {"material": "CaZr₀.₂₅Sn₀.₇₅O₃", "is_an_ordered_model_of_an_alloy": true, "strains_along_the_cell_vectors_in_the_plane_percent": [0.05, 0.05], "principal_strains_in_the_plane_percent": [0.05, 0.05], "strain_along_the_growth_percent": -0.05, "mean_bonds_A": {"Zr–O": 2.087, "Sn–O": 2.065}, "mean_B_O_B_angles_degrees": {"in the plane": 147.4, "across the plane": 145.8}, "electronic_permittivity_r2scan": 3.97, "share_of_exact_exchange": 0.252, "orbitals_of_the_edges_r2scan": {"valence": {"O 2p": 0.988}, "conduction": {"O 2s": 0.238, "O 2p": 0.208, "Zr 5s": 0.029, "Zr 4d": 0.006, "Sn 5s": 0.366, "Ca 3s": 0.007, "Ca 4s": 0.143}}, "gap_eV": {"r²SCAN": 4.018, "HSE06": 4.989, "dielectric-dependent hybrid": 5.747, "that hybrid with spin–orbit coupling": 5.751}, "structure_before_relaxing_A": {"symbols": ["O", "O", "O", "O", "O", "O", "O", "O", "O", "O", "O", "O", "Zr", "Sn", "Sn", "Sn", "Ca", "Ca", "Ca", "Ca"], "cell": [[5.615, 0.0, 0.0], [0.0, 5.615, 0.0], [0.0, 0.0, 7.934455]], "positions": [[1.263375, 1.544125, -0.198351], [4.070875, 1.263375, 0.198351], [1.544125, 4.351625, -0.198351], [4.351625, 4.070875, 0.198351], [0.280765, 0.0, 1.983614], [2.526735, 2.8075, 1.983614], [1.263375, 1.544125, 4.165578], [4.070875, 1.263375, 3.768877], [1.544125, 4.351625, 4.165578], [4.351625, 4.070875, 3.768877], [-0.280765, 0.0, 5.950842], [3.088265, 2.8075, 5.950842], [0.0, 0.0, 0.0], [2.8075, 2.8075, 0.0], [0.0, 0.0, 3.967228], [2.8075, 2.8075, 3.967228], [2.8075, 0.0, 1.983614], [0.0, 2.8075, 1.983614], [2.8075, 0.0, 5.950842], [0.0, 2.8075, 5.950842]]}, "structure_after_relaxing_A": {"symbols": ["O", "O", "O", "O", "O", "O", "O", "O", "O", "O", "O", "O", "Zr", "Sn", "Sn", "Sn", "Ca", "Ca", "Ca", "Ca"], "cell": [[5.615, 0.0, 0.0], [0.0, 5.615, 0.0], [-0.013249, 0.0375, 7.932905]], "positions": [[1.116747, 1.734036, 7.514701], [3.905006, 1.12687, 0.406205], [1.696745, 4.525629, 7.526701], [4.485004, 3.918464, 0.418204], [0.556527, 0.212367, 2.006221], [2.215984, 3.029884, 1.990664], [1.123826, 1.68996, 4.404466], [3.929178, 1.158046, 3.524613], [1.672573, 4.494454, 4.408292], [4.477925, 3.96254, 3.528439], [5.045223, -0.174867, 5.926685], [3.385766, 2.622615, 5.942241], [0.0, 0.0, 0.0], [2.8075, 2.8075, -0.0], [-0.006625, 0.01875, 3.966453], [2.800875, 2.82625, 3.966453], [2.857763, -0.260821, 1.991075], [-0.072336, 2.556163, 2.005353], [2.743987, 0.29832, 5.94183], [0.059087, 3.096337, 5.927552]]}}], "superlattice": {"thicknesses_A": {"CaZr₀.₂₅Sn₀.₇₅O₃": 21.8, "Sr₀.₅Pb₀.₅Zr₀.₂₅Ti₀.₇₅O₃": 25.9}, "atoms_held": [1, 3, 6, 8, 11, 14, 17, 20, 23, 26, 29, 31, 34, 36, 39, 42, 45, 48, 51, 53, 56, 59, 63, 66, 70, 73, 76, 79, 82, 85, 89, 92, 95, 98, 102, 105, 108, 111, 115, 118], "structure_before_relaxing_A": {"symbols": ["O", "O", "O", "O", "O", "O", "O", "O", "O", "O", "O", "O", "O", "O", "O", "O", "O", "O", "O", "O", "O", "O", "O", "O", "O", "O", "O", "O", "O", "O", "O", "O", "O", "Zr", "Zr", "Zr", "Sn", "Sn", "Sn", "Sn", "Sn", "Sn", "Sn", "Sn", "Ca", "Ca", "Ca", "Ca", "Ca", "Ca", "Ca", "Ca", "Ca", "Ca", "Ca", "O", "O", "O", "O", "O", "O", "O", "O", "O", "O", "O", "O", "O", "O", "O", "O", "O", "O", "O", "O", "O", "O", "O", "O", "O", "O", "O", "O", "O", "O", "O", "O", "O", "O", "O", "O", "O", "O", "O", "Zr", "Zr", "Zr", "Ti", "Ti", "Ti", "Ti", "Ti", "Ti", "Ti", "Ti", "Ti", "Ti", "Sr", "Sr", "Sr", "Pb", "Pb", "Pb", "Sr", "Sr", "Sr", "Sr", "Pb", "Pb", "Pb"], "cell": [[5.615, 0.0, 0.0], [0.0, 5.615, 0.0], [0.008275, 0.010532, 47.74459]], "positions": [[1.138272, 1.707069, 47.326386], [1.116747, 1.734036, 7.514701], [1.103498, 1.771536, 15.447606], [3.891757, 1.16437, 8.33911], [3.878508, 1.20187, 16.272015], [1.71827, 4.498662, 47.338386], [1.696745, 4.525629, 7.526701], [1.683496, 4.563129, 15.459606], [4.471755, 3.955964, 8.351109], [4.458506, 3.993464, 16.284014], [0.556527, 0.212367, 2.006221], [0.543278, 0.249867, 9.939126], [0.530029, 0.287367, 17.872031], [2.215984, 3.029884, 1.990664], [2.202735, 3.067384, 9.923569], [2.189486, 3.104884, 17.856474], [1.123826, 1.68996, 4.404466], [1.110577, 1.72746, 12.337371], [1.097328, 1.76496, 20.270276], [3.929178, 1.158046, 3.524613], [3.915929, 1.195546, 11.457518], [3.90268, 1.233046, 19.390423], [1.672573, 4.494454, 4.408292], [1.659324, 4.531954, 12.341197], [1.646075, 4.569454, 20.274102], [4.477925, 3.96254, 3.528439], [4.464676, 4.00004, 11.461344], [4.451427, 4.03754, 19.394249], [5.045223, 5.440133, 5.926685], [5.031974, 5.477633, 13.85959], [3.385766, 2.622615, 5.942241], [3.372517, 2.660115, 13.875146], [3.359268, 2.697615, 21.808051], [0.0, 0.0, -0.0], [5.601751, 0.0375, 7.932905], [5.588502, 0.075, 15.86581], [2.794251, 2.845, 7.932905], [2.781002, 2.8825, 15.86581], [5.608375, 0.01875, 3.966453], [5.595126, 0.05625, 11.899358], [5.581877, 0.09375, 19.832263], [2.800875, 2.82625, 3.966453], [2.787626, 2.86375, 11.899358], [2.774377, 2.90125, 19.832263], [2.857763, 5.354179, 1.991075], [2.844514, 5.391679, 9.92398], [2.831265, 5.429179, 17.856885], [5.542664, 2.556163, 2.005353], [5.529415, 2.593663, 9.938258], [5.516166, 2.631163, 17.871163], [2.743987, 0.29832, 5.94183], [2.730738, 0.33582, 13.874735], [0.059087, 3.096337, 5.927552], [0.045838, 3.133837, 13.860457], [0.032589, 3.171337, 21.793362], [1.205019, 1.76127, 23.664448], [1.218776, 1.73278, 31.642633], [1.232533, 1.70429, 39.620818], [3.888112, 1.302606, 23.872726], [3.901869, 1.274116, 31.850911], [3.915626, 1.245626, 39.829096], [3.921108, 1.206603, 0.062691], [1.660896, 4.5044, 23.747345], [1.674653, 4.47591, 31.72553], [1.68841, 4.44742, 39.703715], [4.343989, 4.045736, 23.955622], [4.357746, 4.017246, 31.933807], [4.371503, 3.988756, 39.911992], [4.376985, 3.949733, 0.145587], [0.123223, 0.138838, 25.877871], [0.13698, 0.110348, 33.856056], [0.150737, 0.081858, 41.834241], [2.623546, 2.858622, 25.825556], [2.637303, 2.830132, 33.803741], [2.65106, 2.801642, 41.781926], [1.429458, 1.43687, 27.927486], [1.443215, 1.40838, 35.905671], [1.456972, 1.37989, 43.883856], [4.201902, 1.505299, 27.729771], [4.215659, 1.476809, 35.707956], [4.229416, 1.448319, 43.686141], [1.360863, 4.273217, 27.868484], [1.37462, 4.244727, 35.846669], [1.388377, 4.216237, 43.824854], [4.133307, 4.341646, 27.670769], [4.147064, 4.313156, 35.648954], [4.160821, 4.284666, 43.627139], [5.425786, 0.053167, 21.742199], [5.439543, 0.024677, 29.720384], [5.4533, 5.611187, 37.698569], [5.467057, 5.582697, 45.676754], [2.939219, 2.919893, 29.772699], [2.952976, 2.891403, 37.750884], [2.966733, 2.862913, 45.729069], [5.582004, 0.096003, 23.810035], [5.595761, 0.067513, 31.78822], [5.609518, 0.039023, 39.766405], [2.774504, 2.903503, 23.810035], [2.788261, 2.875013, 31.78822], [2.802018, 2.846523, 39.766405], [2.8075, 2.8075, -0.0], [5.588883, 0.081758, 27.799128], [5.60264, 0.053268, 35.777313], [5.616397, 0.024778, 43.755498], [2.781383, 2.889258, 27.799128], [2.79514, 2.860768, 35.777313], [2.808897, 2.832278, 43.755498], [2.77644, 0.071745, 25.871949], [2.790197, 0.043255, 33.850134], [2.803954, 0.014765, 41.828319], [5.61471, 2.884522, 25.874776], [0.013467, 2.856032, 33.852961], [0.027224, 2.827542, 41.831146], [2.772568, 0.120261, 21.748121], [2.786325, 0.091771, 29.726306], [2.800082, 0.063281, 37.704491], [2.813839, 0.034791, 45.682676], [5.563055, 2.893994, 29.723479], [5.576812, 2.865504, 37.701664], [5.590569, 2.837014, 45.679849]]}, "structure_after_relaxing_A": {"symbols": ["O", "O", "O", "O", "O", "O", "O", "O", "O", "O", "O", "O", "O", "O", "O", "O", "O", "O", "O", "O", "O", "O", "O", "O", "O", "O", "O", "O", "O", "O", "O", "O", "O", "Zr", "Zr", "Zr", "Sn", "Sn", "Sn", "Sn", "Sn", "Sn", "Sn", "Sn", "Ca", "Ca", "Ca", "Ca", "Ca", "Ca", "Ca", "Ca", "Ca", "Ca", "Ca", "O", "O", "O", "O", "O", "O", "O", "O", "O", "O", "O", "O", "O", "O", "O", "O", "O", "O", "O", "O", "O", "O", "O", "O", "O", "O", "O", "O", "O", "O", "O", "O", "O", "O", "O", "O", "O", "O", "O", "Zr", "Zr", "Zr", "Ti", "Ti", "Ti", "Ti", "Ti", "Ti", "Ti", "Ti", "Ti", "Ti", "Sr", "Sr", "Sr", "Pb", "Pb", "Pb", "Sr", "Sr", "Sr", "Sr", "Pb", "Pb", "Pb"], "cell": [[5.615, 0.0, 0.0], [0.0, 5.615, 0.0], [0.008275, 0.010532, 47.74459]], "positions": [[1.225969, 1.719464, 47.542692], [1.116747, 1.734036, 7.514701], [1.105282, 1.767075, 15.431187], [3.891757, 1.16437, 8.33911], [3.872899, 1.197555, 16.274074], [1.730018, 4.471163, 47.54913], [1.696745, 4.525629, 7.526701], [1.682133, 4.563089, 15.465558], [4.471755, 3.955964, 8.351109], [4.459219, 3.992762, 16.287632], [0.525153, 0.204289, 2.013697], [0.543278, 0.249867, 9.939126], [0.518657, 0.310579, 17.864286], [2.294405, 2.97411, 1.953776], [2.202735, 3.067384, 9.923569], [2.190698, 3.081428, 17.84461], [1.131846, 1.678521, 4.397813], [1.110577, 1.72746, 12.337371], [1.054748, 1.793829, 20.269867], [3.920507, 1.139932, 3.504426], [3.915929, 1.195546, 11.457518], [3.883589, 1.230865, 19.445295], [1.671254, 4.481181, 4.384975], [1.659324, 4.531954, 12.341197], [1.604242, 4.543828, 20.179815], [4.490772, 3.944564, 3.504157], [4.464676, 4.00004, 11.461344], [4.405455, 4.063804, 19.40478], [5.041806, 5.432392, 5.923597], [5.031974, 5.477633, 13.85959], [3.389531, 2.618479, 5.936975], [3.372517, 2.660115, 13.875146], [3.245312, 2.863949, 21.861058], [0.026945, -0.071596, 0.032356], [5.601751, 0.0375, 7.932905], [5.584685, 0.081458, 15.860787], [2.794251, 2.845, 7.932905], [2.780263, 2.879485, 15.86289], [5.597738, 0.014842, 3.967538], [5.595126, 0.05625, 11.899358], [5.58336, 0.094275, 19.813696], [2.812839, 2.818451, 3.95749], [2.787626, 2.86375, 11.899358], [2.745994, 2.894711, 19.831468], [2.848355, 5.358935, 1.91692], [2.844514, 5.391679, 9.92398], [2.822198, 5.420067, 17.859567], [5.546913, 2.56067, 1.928134], [5.529415, 2.593663, 9.938258], [5.511849, 2.65319, 17.893038], [2.736943, 0.292983, 5.928348], [2.730738, 0.33582, 13.874735], [0.066311, 3.090099, 5.916779], [0.045838, 3.133837, 13.860457], [0.018369, 3.15137, 21.898305], [1.210498, 1.749348, 23.495091], [1.218776, 1.73278, 31.642633], [1.203999, 1.731679, 39.640372], [3.883895, 1.311876, 24.024412], [3.901869, 1.274116, 31.850911], [3.9058, 1.263339, 39.840833], [3.947641, 1.269517, 0.309129], [1.580177, 4.430419, 23.622779], [1.674653, 4.47591, 31.72553], [1.674146, 4.467261, 39.6909], [4.31498, 4.076481, 24.042576], [4.357746, 4.017246, 31.933807], [4.340972, 4.024794, 39.92126], [4.367893, 3.994297, 0.36358], [0.204971, -0.017664, 25.884695], [0.13698, 0.110348, 33.856056], [0.169769, 0.174894, 41.853109], [2.566021, 2.881156, 25.832025], [2.637303, 2.830132, 33.803741], [2.602625, 2.857972, 41.779597], [1.418993, 1.395514, 27.936218], [1.443215, 1.40838, 35.905671], [1.4097, 1.51193, 43.924403], [4.187613, 1.41155, 27.701309], [4.215659, 1.476809, 35.707956], [4.169165, 1.486057, 43.636445], [1.404689, 4.244157, 27.930688], [1.37462, 4.244727, 35.846669], [1.408813, 4.344235, 43.883704], [4.163294, 4.246086, 27.640841], [4.147064, 4.313156, 35.648954], [4.171815, 4.340376, 43.654661], [5.195703, -0.090279, 21.809747], [5.41644, -0.059801, 29.717532], [5.4533, 5.611187, 37.698569], [5.383589, 5.783513, 45.703865], [2.979216, 2.890613, 29.78413], [2.952976, 2.891403, 37.750884], [3.021861, 2.834911, 45.750562], [5.563041, 0.189772, 23.818997], [5.595761, 0.067513, 31.78822], [5.616281, 0.022376, 39.768841], [2.806298, 2.953456, 23.795557], [2.788261, 2.875013, 31.78822], [2.815892, 2.842827, 39.787846], [2.760628, 2.77347, 0.068666], [5.591931, 0.208503, 27.804433], [5.60264, 0.053268, 35.777313], [5.615165, -0.081953, 43.772029], [2.742479, 2.974804, 27.782958], [2.79514, 2.860768, 35.777313], [2.858916, 2.765668, 43.806607], [2.773521, 0.098276, 25.909319], [2.790197, 0.043255, 33.850134], [2.820677, -0.036308, 41.817014], [5.560476, 3.058425, 25.890667], [0.013467, 2.856032, 33.852961], [0.120709, 2.713345, 41.811999], [2.735512, 0.280856, 21.871113], [2.776056, 0.141706, 29.749012], [2.800082, 0.063281, 37.704491], [2.824474, 0.034382, 45.668108], [5.498315, 2.997555, 29.747912], [5.576812, 2.865504, 37.701664], [5.66048, 2.693809, 45.674043]]}}, "run_times": ["r²SCAN relaxation of a strained layer in the DFT code, 4 runs (20 atoms): 35 to 90 s each on 16 vCPUs (AMD EPYC, Intel Xeon).", "r²SCAN bands and permittivity of a strained layer in the DFT code, 2 runs (20 atoms): 109 to 185 s each on 16 vCPUs (AMD EPYC, Intel Xeon).", "r²SCAN, HSE06, dielectric-dependent hybrid and spin–orbit levels of a strained layer in the DFT code, 2 runs (20 atoms): 195 to 263 s each on 16 vCPUs (Intel Xeon).", "r²SCAN relaxation of the superlattice (120 atoms): 652 s on 16 vCPUs (Intel Xeon)."]}